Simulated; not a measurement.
{"formula": "SmCo(SeO3)2Cl", "space_group": "P-1", "property": "orbital make-up of the electronic states", "method": {"name": "r²SCAN+U (U = 2.3 eV on Co), with Löwdin's projections of the states", "program": "our DFT code", "known_error": "In our tests on eleven compounds of Cr to Ni, VASP's U, which acts on other orbitals than our DFT code's, gave the d states 1 to 9 points more of the valence edge, in one made the lowest empty state another band's, and moved the d states' centre up by up to 0.4 eV and the anion's p down by up to 0.6 in the five where those were compared, while another choice of orbitals often changes a share by 10 to 60% of itself."}, "notes": ["Our DFT code projects the states on free atoms' orbitals, made orthogonal by Löwdin's method, and our own script averages over energy, so counts and shares are approximate.", "A shell's centre is the mean energy of the middle 80% of its filled states, over all its element's atoms, and its marks are the means around their 10% and 90% points. Its count includes its share of the bonds, so a formally empty shell has one too.", "What a shell has below the lowest energy that is counted, as in the 2s bands of N, O and F, is left out, so its count can be short.", "Energies are from the valence-band top, and states are counted down to −12 eV. A shell may have gaps between its marks, so its centre is a mean and needn't be a level. Weight in a distant band can pull a mark far out, and the centre too.", "The U lowers the filled states of the shell that it acts on and raises the empty ones, so these figures depend on its size.", "The shares of the highest filled and the lowest empty state are means over any states that are degenerate with them. Those within 0.3 eV can differ, since a flatter band nearby can outweigh that state.", "The rest of the states lies in shells that aren't named, such as most elements' outer s, or in no orbital, as between the atoms. Most metals' empty p shells aren't projected on, so their neighbours' counts and shares take in part of that weight.", "The d shell of Sm is wide enough to take in part of the neighbours' states, so its weight in the filled states can be too high.", "These states are calculated without spin–orbit coupling, which would split Se 4p.", "The remaining notes are on the crystal's structure and ground state.", "Sm is calculated as trivalent, with its 4f electrons held in the core, so their moment and levels are left out. Its PAW file is pslibrary's, regenerated with an added f projector that was set by agreement with VASP.", "Sm's empty 4f level may really lie below the conduction band, and narrow the gap.", "In our tests on oxides, the gap in r²SCAN with a U missed measured ones by 0.5 eV on average, and was about as often too wide as too narrow.", "r²SCAN+U can choose the wrong magnetic order, or give one to a crystal that really has none."], "caution": "The crystal's structure or ground state is in some doubt; see the notes after the results.", "structure": {"cell": {"a": 7.15, "b": 8.906, "c": 11.967, "alpha": 97.44, "beta": 105.58, "gamma": 107.89}, "sites": [["Sm", "2i", 0.1675, 0.3812, 0.4343], ["Sm", "2i", 0.1822, 0.9026, 0.9363], ["Co", "2i", 0.0787, 0.6146, 0.1557], ["Co", "2i", 0.0964, 0.1016, 0.654], ["Se", "2i", 0.2456, 0.0152, 0.2513], ["Se", "2i", 0.2679, 0.6037, 0.7413], ["Se", "2i", 0.463, 0.7336, 0.4101], ["Se", "2i", 0.4814, 0.2556, 0.9241], ["Cl", "2i", 0.1342, 0.3751, 0.0508], ["Cl", "2i", 0.1613, 0.8888, 0.5331], ["O", "2i", 0.0974, 0.4952, 0.6029], ["O", "2i", 0.1044, 0.8284, 0.2638], ["O", "2i", 0.1132, 0.0153, 0.109], ["O", "2i", 0.1317, 0.1145, 0.3271], ["O", "2i", 0.1244, 0.7252, 0.7579], ["O", "2i", 0.2111, 0.4855, 0.8346], ["O", "2i", 0.2697, 0.5709, 0.3061], ["O", "2i", 0.2806, 0.099, 0.8185], ["O", "2i", 0.31, 0.7759, 0.1053], ["O", "2i", 0.3148, 0.2827, 0.613], ["O", "2i", 0.4717, 0.6421, 0.527], ["O", "2i", 0.4866, 0.1527, 0.0362]], "relaxed_in": "r²SCAN+U (U = 2.3 eV on Co)", "starting_structure": "a measured one from the Crystallography Open Database"}, "values": {"filled_shells": {"Sm 5d": {"electrons_per_atom": 1.1, "centre_eV": -3.46, "lower_mark_eV": -6.3, "upper_mark_eV": -1.4}, "Co 3d": {"electrons_per_atom": 7.2, "centre_eV": -2.45, "lower_mark_eV": -4.8, "upper_mark_eV": -0.2}, "Se 4p": {"electrons_per_atom": 2.1, "centre_eV": -5.02, "lower_mark_eV": -6.6, "upper_mark_eV": -1.4}, "Cl 3p": {"electrons_per_atom": 5.6, "centre_eV": -2.08, "lower_mark_eV": -3.8, "upper_mark_eV": -0.7}, "O 2p": {"electrons_per_atom": 4.9, "centre_eV": -2.99, "lower_mark_eV": -6.3, "upper_mark_eV": -0.9}}, "shares_within_0.3_eV_of_the_valence_band_top_percent": {"Co 3d": 51, "O 2p": 34, "Cl 3p": 7, "Se 4p": 3, "Sm 5d": 1, "the rest": 4}, "shares_within_0.3_eV_of_the_conduction_band_bottom_percent": {"Co 3d": 91, "O 2p": 2, "Se 4p": 2, "Cl 3p": 1, "Sm 5d": 1, "the rest": 3}, "shares_of_the_highest_filled_state_percent": {"Co 3d": 62, "O 2p": 29, "Cl 3p": 5, "Se 4p": 2, "the rest": 2}, "shares_of_the_lowest_empty_state_percent": {"Co 3d": 88, "Se 4p": 4, "O 2p": 3, "Cl 3p": 1, "Sm 5d": 1, "the rest": 3}}, "ground_state": {"method": "r²SCAN+U", "program": "our DFT code", "energy_above_hull_meV_per_atom": 0, "magnetic_order_without_4f_moments": "ferrimagnetic"}, "notes_on_the_results": {"notes": ["The remaining notes are on the crystal's structure and ground state.", "Its opposed Co moments are equal, as in an antiferromagnet, and it counts as ferrimagnetic only because no symmetry relates their sites.", "The electrons with a U may settle in several states, and this is the lowest that a search found in this cell."]}, "run_times": {"this_property": ["Our DFT code, r²SCAN+U single point with density of states (44 atoms, 36 k-points, 315-point k-mesh for the density of states, spin-polarised): 7.8 min on 16 vCPUs (AMD EPYC)."]}}